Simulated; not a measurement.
{"formula": "TbNiGa", "space_group": "Pnma", "property": "surface energy and work function", "of": {"face": "(1 0 1)", "termination": "Tb, with TbNi at 0.17 Å beneath it as cut"}, "method": {"name": "r²SCAN on a slab", "program": "our DFT code", "known_error": "In our r²SCAN tests, work functions were 0.2 eV too low on average and up to 0.7 (37 faces of 16 crystals), and five elements' mean surface energies within 21% of measurement; compounds' are untested."}, "notes": ["The slab has no spin, so any moment that Ni would take up at the face is left out.", "The surface stress is rough: in our test on one face of a metal, it went from 0.8 to 1.9 N/m with the mesh and the thickness.", "The cut breaks 14.0 Tb–Ga (3.09 to 3.11 Å), 14.0 Tb–Ni (2.81 to 3.14 Å), 14.0 Tb–Tb (3.52 to 3.56 Å) and 4.7 Ni–Ga (2.50 Å) bonds per nm², for the two new faces together.", "The slab is bare and stoichiometric. A learned potential (PET-OMat) chose its cut and starting positions, from which r²SCAN relaxed it. A reconstruction may have been missed, and no other thickness was tried.", "The remaining notes are on the crystal's structure and ground state.", "Tb is calculated as trivalent, with its 4f electrons held in the core, so their moment and levels are left out. Its PAW file is pslibrary's, regenerated with an added f projector that was set by agreement with VASP."], "caution": "The crystal's structure or ground state is in some doubt; see the notes after the results.", "structure": {"cell": {"a": 6.873, "b": 4.297, "c": 7.222}, "sites": [["Tb", "4c", 0.0205, 0.25, 0.1959], ["Ni", "4c", 0.2952, 0.25, 0.9081], ["Ga", "4c", 0.1765, 0.25, 0.5805]], "relaxed_in": "r²SCAN", "starting_structure": "a calculated one from the Materials Project", "slab": {"atoms": 36, "thickness_A": 14.9, "surface_cell": {"a": 4.3, "b": 9.97, "gamma": 90.0}}}, "values": {"surface_energy_J_per_m2": 1.15, "work_function_eV": 2.99, "tensile_surface_stress_averaged_over_directions_N_per_m": 0.8, "outer_atoms_move_out_from_slab_middle_A": {"Tb": -0.16}}, "ground_state": {"method": "r²SCAN", "program": "our DFT code", "energy_above_hull_meV_per_atom": 0, "magnetic_order_without_4f_moments": "none"}, "notes_on_the_results": {"notes": ["The remaining notes are on the crystal's structure and ground state.", "Learned potentials relaxed some other structures of this formula and put them higher, and DFT didn't calculate them, so one may still be lower."]}, "run_times": {"this_property": ["The learned potential PET-OMat, first guess at the structure, which DFT may not use (12 atoms): 7 s on 4 vCPUs (Intel Xeon).", "The learned potential PET-OMat, screening and relaxations of candidate slabs, 3 runs (at most 112 atoms): from 37 s (1 face) to 2.8 min (13 faces) on 16 vCPUs, summing to 4.6 min.", "Our DFT code, r²SCAN relaxation in a fixed cell, 6 runs (cell with vacuum): from 25 s (24 atoms, 45 k-points, 5 steps) to 1.7 min (48 atoms, 27 k-points, 5 steps) on 16 vCPUs, summing to 5.9 min.", "Our DFT code, r²SCAN single point, 3 runs: from 66 s (12 atoms, 1,040 k-points) to 7.1 min (36 atoms, 78 k-points, cell with vacuum) on 4 vCPUs, summing to 12 min.", "Our DFT code, r²SCAN single point, 7 runs: from 29 s (12 atoms, 936 k-points) to 2.0 min (48 atoms, 52 k-points, cell with vacuum) on 16 vCPUs, summing to 8.4 min.", "Together these used 5.8 vCPU-hours.", "These runs were for 6 cuts of its faces together."]}}